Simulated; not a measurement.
{"formula": "MgGeP", "space_group": "P-3m1", "property": "relaxed structure and formation energy", "method": {"name": "r²SCAN", "program": "dft", "known_error": "On compounds other than oxides and halides in our tests, it missed measured formation enthalpies by 0.06 eV per atom and volumes by 1.6% on average. Its competing phases and elements may have used any of our builds. Put on one zero, their energies agreed within 0.13 meV per atom in nine of ten, but about one magnetic run in fifty ended in another state."}, "notes": ["A learned potential took the relaxation's first steps, and DFT finished it. No distortion of lower symmetry was looked for, except any that an order of spins or orbitals brings, so the crystal may be unstable against one.", "The hull is built from a list of measured and predicted phases of these elements, in the same method. Most of those were relaxed by a learned potential and then loosely by DFT, which in a few left the potential's cell as it was.", "The states at the Fermi level are averaged over about 0.1 eV.", "The formation energy is relative to hcp Mg, diamond Ge and black P (measured enthalpies usually start from red P or else from white P, which lies higher).", "Our list of phases has no other structure of this formula, so none was compared."], "structure": {"cell": {"a": 4.247, "c": 8.658}, "sites": [["Mg", "2d", "1/3", "2/3", 0.1279], ["Ge", "2d", "1/3", "2/3", 0.5468], ["P", "2d", "1/3", "2/3", 0.816]], "relaxed_in": "r²SCAN", "before_relaxation": {"source": "a calculated one from the Alexandria database", "space_group": "C2/m", "cell": {"a": 7.416, "b": 4.289, "c": 8.715, "beta": 90.2}, "sites": [["Mg", "4i", 0.1757, 0, 0.1296], ["Ge", "4i", 0.1664, 0, 0.547], ["P", "4i", 0.157, 0, 0.8171]]}}, "values": {"formation_energy_eV_per_atom": -0.369, "energy_above_hull_meV_per_atom": 109, "cohesive_energy_eV_per_atom": 3.36, "band_gap_eV": 0.0, "states_at_fermi_level_per_eV_per_atom": 0.06, "unenhanced_sommerfeld_coefficient_mJ_per_K2_per_mol_of_atoms": 0.13, "density_g_per_cm3": 3.14, "volume_Å3_per_atom": 22.54, "magnetic_order": "none", "dimensions_of_bonding": 3, "is_polar": false, "nearest_neighbours_Å": {"Ge–P": 2.33, "Mg–P": 2.5}, "neighbours": {"Mg": "4 P (3 at 2.50 and 1 at 2.70 Å) [MgP₄ tetrahedron, angles 101 to 116°]", "Ge": "1 P at 2.33 Å and 3 Ge at 2.58 Å", "P": "1 Ge at 2.33 Å and 4 Mg (3 at 2.50 and 1 at 2.70 Å) [PGeMg₄ trigonal bipyramid]"}, "shortest_distances_of_other_pairs_Å": {"Mg–Mg": 3.3, "Mg–Ge": 3.63}, "lowest_mixture_of_other_formulas": [{"formula": "Mg3P2", "space_group": "Ia-3", "share_of_atoms": 0.5, "formation_energy_eV_per_atom": -0.824, "structure_is_from": "the Materials Project"}, {"formula": "Ge", "share_of_atoms": 0.333}, {"formula": "MgP4", "space_group": "P2_1/c", "share_of_atoms": 0.167, "formation_energy_eV_per_atom": -0.399, "structure_is_from": "the Materials Project"}], "energy_above_that_mixture_meV_per_atom": 109}, "notes_on_the_results": {"notes": ["The crystal's relaxation began in space group C2/m with 6 atoms in the primitive cell, and ended within 0.03 Å of the higher symmetry of space group P-3m1.", "Through its 4 P, Mg shares edges with 3 Mg, and corners with 6 Mg (Mg–P–Mg 116°). That count leaves out Ge.", "No moments survive from a start with parallel spins.", "It has no gap, as the valence and conduction bands overlap, by at least 0.38 eV."]}, "run_times": {"relaxation_and_ground_state": ["The learned potential PET-MAD, first guess at the structure, which DFT may not use (6 atoms): 15 s on 4 vCPUs (AMD EPYC).", "r²SCAN single point, 3 runs (6 atoms): from 8 s (243 k-points, light settings) to 12 s (243 k-points, spin-polarised, light settings) on 4 vCPUs, summing to 31 s.", "r²SCAN relaxation, 2 runs (6 atoms): 12 s (288 k-points, 8 steps) and 15 s (720 k-points, 5 steps) on 16 vCPUs (AMD EPYC).", "r²SCAN single point with band energies, 2 runs (6 atoms, 324 k-points): 8 s (bands at 465 k-points) and 15 s (bands at 1,514 k-points) on 16 vCPUs (AMD EPYC).", "r²SCAN single point with band energies (6 atoms, 324 k-points, bands at 12 k-points): 10 s on 4 vCPUs (AMD EPYC).", "Together these used 17 vCPU-minutes."]}}